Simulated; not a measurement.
{"formula": "BaLaI4", "space_group": "C2/c", "property": "Bader charges", "method": {"name": "r²SCAN+rVV10, with Bader's analysis of the density", "program": "our DFT code", "known_error": "In our tests on over 100 crystals, our DFT code's and VASP's mean charges of an element differed by 0.01 e in the median, and by about 0.3 e at most, in perchlorates, where our DFT code's match a calculation with all the electrons."}, "notes": ["A Bader charge is not an oxidation state: in a salt it's usually smaller, and in an alloy it also counts how the atoms share the space.", "Our own script averages the atoms' charges, and gives any maximum of the density on a bond between two like atoms of a non-metal or metalloid to those atoms.", "Electrons between the atoms, as in an electride, count as an atom's unless the density has a maximum there.", "The values leave out spin–orbit coupling."], "caution": "The crystal's structure or ground state is in some doubt; see the notes after the results.", "values": {"mean_charges_e": {"Ba": 1.51, "La": 1.41, "I": -0.73}, "mean_basin_volumes_Å3": {"Ba": 28.8, "La": 24.6, "I": 47.3}}, "structure": {"cell": {"a": 10.37, "b": 15.08, "c": 7.447, "beta": 122.63}, "sites": [["Ba", "4e", 0, 0.1349, 0.25], ["La", "4e", 0, 0.4989, 0.25], ["I", "8f", 0.1168, 0.3241, 0.5892], ["I", "8f", 0.2019, 0.064, 0.7791]], "relaxed_in": "r²SCAN+rVV10", "starting_structure": "a measured one from the Crystallography Open Database"}, "ground_state": {"method": "r²SCAN+rVV10", "program": "our DFT code", "energy_above_hull_meV_per_atom": 0, "magnetic_order": "none"}, "notes_on_the_results": {"notes": ["The remaining notes are on the crystal's structure and ground state.", "The ground state's bands, in r²SCAN+rVV10, touch or overlap only slightly, and that functional can close a real gap."]}, "run_times": {"this_property": ["Our DFT code, r²SCAN+rVV10 single point with Bader charges (12 atoms, 192 k-points): 42 s on 16 vCPUs (AMD EPYC)."]}}